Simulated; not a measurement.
{"formula": "C2O5F2", "space_group": "P4_12_12", "property": "effective masses", "method": {"name": "r²SCAN+rVV10 without spin–orbit coupling or phonons, as the bare bands' conductivity masses, averaged over each edge's carriers at 300 K", "program": "The DFT code and BoltzTraP2 26.3.1"}, "notes": ["A carrier's mass is the harmonic mean over directions.", "The distance to the next band is the least at one k-point, among the states within 0.1 eV of the edge.", "Values are capped at 50 mₑ. A heavier mass is only rough, and the interpolation's noise can make it far too light.", "Coordinates of k are in the reciprocal axes of the conventional cell.", "The remaining notes are on the crystal's structure and ground state.", "In a crystal of molecules, the gap in r²SCAN+rVV10 was typically 35 to 45% narrower than by G₀W₀ in our tests."], "values": {"electron_mass_mₑ": 4.5, "electron_masses_by_direction_mₑ": {"in the ab plane": 3.1, "along c": "over 50"}, "electron_density_of_states_mass_mₑ": 9.5, "effective_density_of_conduction_states_at_300_K_per_cm3": 7.4e+20, "conduction_bottom_at": "near k = (0.44, 0.44, 0)", "distance_to_the_next_conduction_band_eV": 0.0, "hole_mass_mₑ": 14, "hole_masses_by_direction_mₑ": {"in the ab plane": 16, "along c": 11}, "hole_density_of_states_mass_mₑ": 19, "effective_density_of_valence_states_at_300_K_per_cm3": 2.1e+21, "valence_top_at": "near k = (0.25, 0.25, 0)", "distance_to_the_next_valence_band_eV": 0.0}, "structure": {"cell": {"a": 5.997, "c": 11.788}, "sites": [["C", "8b", 0.2004, 0.2644, 0.204], ["O", "4a", 0.6455, 0.6455, 0], ["O", "8b", 0.0797, 0.165, 0.2872], ["O", "8b", 0.1427, 0.3352, 0.1153], ["F", "8b", 0.0952, 0.7711, 0.0056]], "relaxed_in": "r²SCAN+rVV10", "starting_structure": "a calculated one from the Materials Cloud three-dimensional crystals database, as copied in the data set Massive Atomic Diversity"}, "ground_state": {"method": "r²SCAN+rVV10", "program": "dft", "energy_above_hull_meV_per_atom": 286, "magnetic_order": "none"}, "notes_on_the_results": {"notes": ["Electrons, whose edge lies at a point near k = (0.44, 0.44, 0): 3.10 mₑ in the ab plane and 52 along c, with a harmonic mean of 4.51. Their density-of-states mass, with all bands and valleys, is 9.54 mₑ. At the edge's own wavevector, the next band lies 0.02 eV higher. Among the states within 0.1 eV of the edge, that vertical distance falls to zero."], "on_the_method": {"known_error": "We have no test on crystals of molecules or on bands as narrow as its electrons' and holes', whose masses depend strongly on the functional, and whose real carriers often hop as small polarons."}}, "run_times": {"this_property": ["r²SCAN+rVV10 single point with band energies, 5 runs (36 atoms, 32 k-points): from 15 s (bands at 24 k-points) to 1.7 min (bands at 320 k-points) on 16 vCPUs (Intel Xeon), summing to 5.4 min.", "r²SCAN+rVV10 single point with band energies (36 atoms, 32 k-points, bands at 2 k-points): 26 s on 4 vCPUs (Intel Xeon).", "BoltzTraP2, band interpolation and Boltzmann transport (36 atoms, 15 bands, 245 irreducible k-points): 5 s on 4 vCPUs (AMD EPYC).", "Together these used 88 vCPU-minutes."]}}